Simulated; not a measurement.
{"formula": "Zr2AgN", "space_group": "Cmcm", "property": "Bader charges", "method": {"name": "r²SCAN, with Bader's analysis of the density", "program": "our DFT code", "known_error": "In our tests on over 100 crystals, our DFT code's and VASP's mean charges of an element differed by 0.01 e in the median, and by about 0.3 e at most, in perchlorates, where our DFT code's match a calculation with all the electrons."}, "notes": ["Sites are numbered by element in the order of the structure's list, and are given only where an element's atoms differ by 0.05 e or more.", "A Bader charge is not an oxidation state: in a salt it's usually smaller, and in an alloy it also counts how the atoms share the space.", "Our own script averages the atoms' charges, and gives any maximum of the density on a bond between two like atoms of a non-metal or metalloid to those atoms.", "Electrons between the atoms, as in an electride, count as an atom's unless the density has a maximum there."], "structure": {"cell": {"a": 3.257, "b": 17.416, "c": 4.578}, "sites": [["Zr", "4c", 0, 0.1095, 0.25], ["Zr", "4c", 0, 0.2876, 0.25], ["Ag", "4c", 0, 0.4564, 0.25], ["N", "4c", 0, 0.6975, 0.25]], "relaxed_in": "r²SCAN", "starting_structure": "a calculated one from the Alexandria database"}, "values": {"mean_charges_e": {"Zr": 1.52, "Ag": -1.05, "N": -1.99}, "charges_of_unlike_sites_e": {"Zr1": 1.57, "Zr2": 1.47}, "mean_basin_volumes_Å3": {"Zr": 14.8, "Ag": 23.1, "N": 12.3}}, "ground_state": {"method": "r²SCAN", "program": "our DFT code", "energy_above_hull_meV_per_atom": 0, "magnetic_order": "none"}, "run_times": {"this_property": ["Our DFT code, r²SCAN single point with Bader charges (8 atoms, 630 k-points): 26 s on 4 vCPUs (AMD EPYC)."]}}